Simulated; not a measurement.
{"formula": "SrRuIn4", "space_group": "Cmcm", "property": "electric field gradients and quadrupole couplings", "method": {"name": "r²SCAN", "program": "dft", "known_error": "In our tests on 74 crystals, 83 quadrupole couplings of various elements lay typically 10% from the measured ones, and within 25% four times in five, though small ones can be far off."}, "notes": ["The gradients are for atoms at rest. Vzz is the tensor's principal value of largest size. A coupling is the size of eQVzz/h, for the isotope's tabulated quadrupole moment Q (Stone, IAEA, INDC(NDS)-0833, 2021). A site's number counts its element's sites in the structure's order.", "Spin–orbit coupling is left out, which can move the gradients at and beside In. In our tests it moved some heavy elements' by next to nothing, and Bi's in Bi₂Se₃ by over half."], "caution": "Some of these results are doubtful; see the notes after them.", "values": {"sites": {"Sr": {"Vzz_1e21_V_per_m2": 3.99, "asymmetry": 0.21, "isotope": "87Sr", "quadrupole_coupling_size_MHz": 29.5, "highest_NQR_line_MHz": 4.89}, "Ru": {"Vzz_1e21_V_per_m2": -3.33, "asymmetry": 0.44, "isotope": "101Ru", "quadrupole_coupling_size_MHz": 37.0, "highest_NQR_line_MHz": 10.7}, "In1": {"Vzz_1e21_V_per_m2": -5.95, "asymmetry": 0.97, "Vzz_axis": "at 70° to its shortest bond (to In)", "isotope": "115In", "quadrupole_coupling_size_MHz": 111, "highest_NQR_line_MHz": 17.0}, "In2": {"Vzz_1e21_V_per_m2": -18.6, "asymmetry": 0.19, "Vzz_axis": "along b (towards a neighbouring Ru)", "isotope": "115In", "quadrupole_coupling_size_MHz": 347, "highest_NQR_line_MHz": 57.6}, "In3": {"Vzz_1e21_V_per_m2": 11.7, "asymmetry": 0.51, "Vzz_axis": "along b", "isotope": "115In", "quadrupole_coupling_size_MHz": 218, "highest_NQR_line_MHz": 35.5}}}, "structure": {"cell": {"a": 4.515, "b": 17.474, "c": 7.455}, "sites": [["Sr", "4c", 0, 0.3772, 0.25], ["Ru", "4c", 0, 0.7256, 0.25], ["In", "4a", 0, 0, 0], ["In", "4c", 0, 0.5736, 0.25], ["In", "8f", 0, 0.1879, 0.0504]], "relaxed_in": "r²SCAN", "starting_structure": "a calculated one from the Alexandria database"}, "ground_state": {"method": "r²SCAN", "program": "dft", "energy_above_hull_meV_per_atom": 123, "magnetic_order": "none"}, "notes_on_the_results": {"notes": ["By Löwdin's projections, In1's p orbital along the axis of Vzz holds 0.69 electrons, and the two across it 0.61 each on average; In2's p orbital along the axis of Vzz holds 0.75 electrons, and the two across it 0.57 each on average; In3's p orbital along the axis of Vzz holds 0.61 electrons, and the two across it 0.70 each on average. These counts move charge from anions to cations, so they compare only between sites with like neighbours, and to about 0.03 electron. In our tests an imbalance of under 0.2 electron followed the gradient poorly.", "At Sr and Ru, a coarser mesh of k-points may change the gradient by up to a quarter, or by 0.04 × 10²¹ V/m² where it is small.", "Where the asymmetry is near 1, Vzz's sign and axis say little."]}, "run_times": {"this_property": ["r²SCAN single point with electric field gradients, 2 runs (12 atoms): 27 s (756 k-points) and 27 s (360 k-points) on 16 vCPUs (Intel Xeon).", "r²SCAN single point (12 atoms, 360 k-points): 20 s on 16 vCPUs (Intel Xeon).", "Together these used 20 vCPU-minutes."]}}